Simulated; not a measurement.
{"formula": "LiCoS2", "space_group": "P-3m1", "property": "orbital make-up of the electronic states", "method": {"name": "r²SCAN, with Löwdin's projections of the states", "program": "our DFT code", "known_error": "In our tests on 61 crystals, our DFT code and VASP agreed within 0.05 eV on a centre and 1 point on a share nine times in ten, but another choice of orbitals often changes a share by 10 to 60% of itself, and typically moves a centre by 0.1 eV, or by 0.3 for an early metal's d and 0.7 for a metal's p."}, "notes": ["Our DFT code projects the states on free atoms' orbitals, made orthogonal by Löwdin's method, and our own script averages over energy, so counts and shares are approximate.", "A shell's centre is the mean energy of the middle 80% of its filled states, over all its element's atoms, and its marks are the means around their 10% and 90% points. Its count includes its share of the bonds, so a formally empty shell has one too.", "Energies are from the valence-band top, and states are counted down to −12 eV, or −17 for S 3p. A shell may have gaps between its marks, so its centre is a mean and needn't be a level. Weight in a distant band can pull a mark far out, and the centre too.", "The shares of the highest filled and the lowest empty state are means over any states that are degenerate with them. Those within 0.3 eV can differ, since a flatter band nearby can outweigh that state.", "The rest of the states lies in shells that aren't named, such as most elements' outer s, or in no orbital, as between the atoms. Most metals' empty p shells aren't projected on, so their neighbours' counts and shares take in part of that weight."], "caution": "The crystal's structure or ground state is in some doubt; see the notes after the results.", "values": {"filled_shells": {"Co 3d": {"electrons_per_atom": 7.6, "centre_eV": -1.68, "lower_mark_eV": -4.1, "upper_mark_eV": -0.5}, "S 3p": {"electrons_per_atom": 4.8, "centre_eV": -3.44, "lower_mark_eV": -5.6, "upper_mark_eV": -0.7}}, "shares_within_0.3_eV_of_the_valence_band_top_percent": {"S 3p": 58, "Co 3d": 40, "the rest": 2}, "shares_within_0.3_eV_of_the_conduction_band_bottom_percent": {"Co 3d": 59, "S 3p": 29, "the rest": 12}, "shares_of_the_highest_filled_state_percent": {"S 3p": 73, "Co 3d": 26, "the rest": 1}, "shares_of_the_lowest_empty_state_percent": {"Co 3d": 63, "S 3p": 26, "the rest": 11}}, "structure": {"cell": {"a": 3.383, "c": 5.724}, "sites": [["Li", "1a", 0, 0, 0], ["Co", "1b", 0, 0, 0.5], ["S", "2d", "1/3", "2/3", 0.2948]], "relaxed_in": "r²SCAN", "starting_structure": "a calculated one from the Materials Project"}, "ground_state": {"method": "r²SCAN", "program": "our DFT code", "energy_above_hull_meV_per_atom": 0, "magnetic_order": "none"}, "notes_on_the_results": {"notes": ["The remaining notes are on the crystal's structure and ground state.", "Learned potentials relaxed some other structures of this formula and put them higher, and DFT didn't calculate them, so one may still be lower.", "At its size, the gap in r²SCAN is typically 20 to 40% too narrow, by our tests, and can be under half the real one."]}, "run_times": {"this_property": ["Our DFT code, r²SCAN single point with density of states (4 atoms, 405 k-points, 3,610-point k-mesh for the density of states): 10 s on 4 vCPUs (Intel Xeon)."]}}